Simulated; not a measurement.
{"series": "Ions by the loss of X from Zr(OH2)X4, in the gas", "what_changes": "the ligand X", "about": "These values are gathered from the members' own records, and the series may have further members that aren't given here. A pair of members is compared in the methods that have both. The methods disagree on it if two put it in opposite orders, each by more than any stated margin, and it's otherwise too close to tell if one is within that margin. Signs are counted likewise. A percentage is null where the mean size is within the margin. Agreement between methods doesn't show that they're right.", "quantities": [{"quantity": "the threshold at 0 K of dissociative attachment, with the electron on what is lost, in eV"}, {"quantity": "the threshold at 0 K of dissociative ionisation, in eV", "methods_and_checks": ["A threshold is the least energy that an electron has to bring for the parts at rest, with no barrier or resonance calculated, and a negative one means that the step gives out energy. Single points in PySCF, in a triple-zeta basis with diffuse functions (quadruple zeta for CCSD(T)), on ωB97X-D3(BJ) structures, with a shared spin–orbit shift and, unless the value is vertical, zero-point energy. A member may never have been made. Each ion has the lowest form that any start reached. Other isomers weren't searched for, and may lie lower. The check that follows covers only the members that are marked as within it. On 16 measured thresholds of dissociative ionisation (of halomethanes, three hydrides and three carbonyls), ωB97M-V is off by a mean of 0.25 eV (2.1%), which passes the limit of 3% that was set beforehand, as do its trends."], "members": [{"member": "e⁻ + ZrF4(OH2) → ZrF3(OH2)⁺ + F + 2 e⁻ (X = F)", "ωB97M-V": 12.97, "PBE0-D3(BJ)": 12.83, "r²SCAN-D4": 12.97, "B2GP-PLYP-D3(BJ)": 12.98, "CCSD(T)": 13.05}, {"member": "e⁻ + ZrCl4(OH2) → ZrCl3(OH2)⁺ + Cl + 2 e⁻ (X = Cl)", "ωB97M-V": 11.17, "PBE0-D3(BJ)": 11.11, "r²SCAN-D4": 11.17, "B2GP-PLYP-D3(BJ)": 11.16, "CCSD(T)": 11.17}, {"member": "e⁻ + Zr(OMe)4(OH2) → Zr(OMe)3(OH2)⁺ + OCH3 + 2 e⁻ (X = OMe, methoxo)", "ωB97M-V": 9.36, "PBE0-D3(BJ)": 9.19, "r²SCAN-D4": 9.21, "B2GP-PLYP-D3(BJ)": 9.37}], "agreement": {"margin": 0.05, "all methods": {"on_each_member's_sign": {"agree": 3, "disagree": 0}, "on_each_pair's_order": {"agree": 3, "disagree": 0}}, "PBE0-D3(BJ) against ωB97M-V": {"on_each_member's_sign": {"agree": 3, "disagree": 0}, "on_each_pair's_order": {"agree": 3, "disagree": 0}, "mean_difference": -0.123, "mean_absolute_difference_as_percent_of_the_mean_size": 1.1, "mean_absolute_difference_in_changes_between_members_as_percent_of_their_mean_size": 3.0}, "r²SCAN-D4 against ωB97M-V": {"on_each_member's_sign": {"agree": 3, "disagree": 0}, "on_each_pair's_order": {"agree": 3, "disagree": 0}, "mean_difference": -0.05, "mean_absolute_difference_as_percent_of_the_mean_size": 0.4, "mean_absolute_difference_in_changes_between_members_as_percent_of_their_mean_size": 4.2}, "B2GP-PLYP-D3(BJ) against ωB97M-V": {"on_each_member's_sign": {"agree": 3, "disagree": 0}, "on_each_pair's_order": {"agree": 3, "disagree": 0}, "mean_difference": 0.00333, "mean_absolute_difference_as_percent_of_the_mean_size": 0.1, "mean_absolute_difference_in_changes_between_members_as_percent_of_their_mean_size": 0.6}, "CCSD(T) against ωB97M-V": {"on_each_member's_sign": {"agree": 2, "disagree": 0}, "on_each_pair's_order": {"agree": 1, "disagree": 0}, "mean_difference": 0.04, "mean_absolute_difference_as_percent_of_the_mean_size": 0.3, "mean_absolute_difference_in_changes_between_members_as_percent_of_their_mean_size": 4.4}}}, {"quantity": "the threshold at 0 K of dissociative attachment, with the electron on what remains, in eV"}]}